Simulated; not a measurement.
{"material": "amorphous La₈₀Ti₂₀ oxide", "nominal_atomic_percent": {"La": 30.77, "O": 61.54, "Ti": 7.69}, "how_its_cells_were_made": "The learned potential PET-MAD-S 1.6 cooled 6 melts of about 98 atoms (starting temperature 3600 to 4300 K) at 79 to 94 K/ps, with its pressure corrected to DFT's, to 45% of their starting temperature, and then to 300 K in a few ps. VASP, in r²SCAN+rVV10 without spin, then relaxed each glass's atoms and volume at 0 K. Springs kept the hot anions from pairing. So fast a quench leaves more disorder than a real glass has, and the composition may really crystallise or unmix.", "cell": "Number 3 of 6. One cell's values scatter about the glass's.", "atoms_in_the_cell": {"La": 30, "O": 61, "Ti": 8}, "structure": {"method": "A learned potential's quench, last relaxed in r²SCAN+rVV10 by our DFT code.", "cubic_cell_side_angstrom": 11.653, "positions_angstrom": {"La": [[1.94, 1.71, 11.5], [9.69, 3.63, 4.39], [6.55, 0.7, 11.39], [0.56, 9.96, 6.32], [0.85, 5.84, 6.59], [3.94, 3.85, 5.51], [9.03, 3.57, 9.06], [3.17, 7.4, 3.99], [1.22, 10.4, 2.37], [4.74, 2.58, 9.01], [0.09, 10.09, 10.49], [0.25, 5.18, 10.63], [8.8, 9.88, 1.22], [6.99, 1.96, 3.03], [4.55, 4.69, 0.6], [6.59, 5.73, 3.94], [7.16, 9.36, 6.2], [5.42, 10.18, 3.02], [6.7, 5.75, 7.33], [3.35, 8.49, 0.19], [1.3, 4.36, 2.62], [3.79, 8.17, 7.55], [10.04, 1.86, 0.52], [0.47, 1.85, 8.2], [6.65, 8.87, 9.94], [9.14, 11.41, 8.68], [8.97, 5.59, 1.13], [3.92, 11.63, 5.89], [7.19, 1.71, 6.46], [9.86, 7.42, 4.56]], "O": [[8.67, 8.93, 8.44], [0.18, 2.57, 3.88], [2.86, 6.21, 1.8], [9.67, 10.4, 6.04], [5.46, 2.81, 11.2], [6.09, 7.99, 7.84], [11.27, 11.36, 3.94], [5.79, 7.78, 2.92], [11.56, 1.07, 10.36], [8.92, 3.25, 2.19], [4.18, 9.23, 9.71], [11.5, 10.79, 8.31], [5.88, 9.42, 0.77], [11.48, 4.17, 8.62], [5.04, 0.17, 9.62], [4.87, 6.04, 5.6], [2.34, 10.76, 11.0], [11.0, 5.42, 4.98], [10.88, 7.59, 9.9], [3.03, 3.14, 1.48], [2.25, 5.22, 4.64], [8.84, 5.74, 3.42], [4.76, 5.3, 8.73], [4.79, 1.98, 6.77], [8.01, 0.47, 1.55], [6.57, 5.6, 1.54], [7.15, 11.28, 7.53], [8.38, 9.97, 3.69], [9.81, 4.28, 11.1], [4.83, 9.41, 5.44], [6.86, 3.44, 8.1], [2.03, 0.89, 2.26], [4.97, 0.81, 1.92], [0.43, 3.2, 0.6], [10.07, 7.96, 2.03], [7.31, 3.73, 5.07], [2.11, 10.9, 4.54], [2.95, 1.91, 4.42], [2.66, 1.19, 9.2], [2.53, 4.04, 7.47], [2.69, 4.12, 10.44], [8.48, 1.65, 10.4], [5.1, 6.98, 11.44], [1.01, 0.93, 6.15], [8.77, 1.24, 4.6], [2.86, 10.41, 7.72], [2.11, 6.61, 8.83], [10.86, 10.9, 0.83], [7.87, 7.69, 0.29], [5.95, 0.37, 4.58], [10.85, 7.67, 6.88], [3.34, 9.32, 2.35], [8.07, 10.51, 10.7], [11.49, 5.76, 1.38], [4.94, 3.33, 3.21], [2.01, 7.9, 6.07], [8.76, 6.02, 8.48], [0.97, 8.51, 0.54], [0.74, 8.01, 3.43], [7.79, 7.15, 5.58], [9.6, 1.83, 7.59]], "Ti": [[3.72, 1.92, 2.66], [3.01, 5.07, 8.9], [3.41, 11.03, 9.43], [6.26, 7.49, 1.11], [0.13, 7.51, 1.8], [9.82, 7.54, 8.43], [1.15, 1.11, 4.38], [9.5, 11.23, 4.47]]}}, "density": {"method": "The volume that VASP's r²SCAN+rVV10 gave after the learned potential's quench.", "known_error": "It was 4% from the measured density (root mean square) in 45 oxide glasses and dense films.", "g_per_cm3": 5.8}, "thermal_conductivity": {"method": "Calculated by the harmonic theory of Allen and Feldman, in r²SCAN+rVV10 without spin, by our plane-wave PAW DFT code. That relaxed the cell's atoms again at its volume, to 0.003 eV/Å, and found its force constants by perturbation theory, at 500 eV and Γ. They were interpolated to 4×4×4 wavevectors, with the long-ranged forces of the Born charges. A mode's diffusivity sums its couplings to the others by the heat flux, and we gave that sum's delta function a Gaussian's standard deviation of 0.87 meV, which is four spacings of the lower half of the modes. The modes have Bose–Einstein statistics, and the structure is frozen at every temperature. Anharmonicity, the long free paths of sound waves, any electrons' heat and a film's interfaces are left out.", "known_error": "It usually reads low, and it failed its check on films. For about 55 bulk oxide glasses at room temperature, it gave a median 0.8 of the measured value, and 0.65 to 1.1 for eight in ten. About a quarter of those were measured as diffusivities, which we multiplied by our own heat capacities. For 19 oxide and nitride films the median was 0.8 too, but that range was 0.5 to 1.6, and it predicted the changes between one laboratory's films no better than assuming none. In–Zn and In–Ga–Zn oxides read 0.45 to 0.75, and no oxide of Hf or Zr could be checked. Other temperatures are nearly unchecked, and the cold values can be much lower still, as Si₃N₄'s was at 100 K.", "at_300_k_w_per_m_k": 0.719, "along_x_y_and_z_at_300_k_w_per_m_k": [0.728, 0.696, 0.733], "by_temperature_w_per_m_k": {"100 K": 0.415, "150 K": 0.543, "200 K": 0.627, "250 K": 0.682, "300 K": 0.719, "400 K": 0.763, "500 K": 0.786, "600 K": 0.8}}, "dielectric_response": {"method": "Perturbation theory in r²SCAN+rVV10 by our DFT code, on a shifted 2×2×2 mesh, with the ions' part from the harmonic modes at Γ. One soft mode can dominate that part in a cell.", "known_error": "These weren't themselves checked against measurements. In 356 oxide cells both constants were a median 2% above those of a method in VASP, whose static constant erred by about 25% against measured oxides. That one was 1.6 to 1.8 times too high for five of nine films with much La or Zr, and only 0.4 to 0.6 of the four highest measured constants, those of Nb₂O₅, SrTa₂O₆, LaLuO₃ and a bismuth borate.", "electronic_dielectric_constant": 4.3, "static_dielectric_constant": 24.8, "mean_born_charges_e": {"La": 4.12, "O": -2.55, "Ti": 4.02}}, "run_times": ["r²SCAN+rVV10 relaxation, perturbation theory with a field and Allen–Feldman sums in our DFT code (99 atoms): 664 s on 16 vCPUs (AMD EPYC)."]}